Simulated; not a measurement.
{"formula": "Na2PuTe3", "space_group": "C2/m", "property": "effective masses", "method": {"name": "r²SCAN+rVV10 without spin–orbit coupling or phonons, as the bare bands' conductivity masses, averaged over each edge's carriers at 300 K", "program": "The DFT code and BoltzTraP2 26.3.1"}, "notes": ["A carrier's mass is the harmonic mean over directions.", "The distance to the next band is the least at one k-point, among the states within 0.1 eV of the edge.", "The moments are held in their order, which a real crystal may have lost at 300 K. Another order, even of nearly the same energy, can halve or double a heavy mass.", "Values are capped at 50 mₑ. A heavier mass is only rough, and the interpolation's noise can make it far too light.", "In reality an actinide's 5f bands are much changed by spin–orbit coupling and by correlation, which are left out, so the figures for any edge that is made of them are only a rough guide.", "The remaining notes are on the crystal's structure and ground state.", "A partly filled 5f shell has several states in r²SCAN, and a calculation can end in one that is up to 0.1 eV per atom above the lowest, with another gap and another ranking of the magnetic orders.", "The ground state's band edges weren't searched for again with spin–orbit coupling, so its gap with that may be too wide. The ground state's two gaps alone don't show whether spin–orbit coupling has inverted the bands.", "With spin–orbit coupling a gap in r²SCAN+rVV10 is usually too narrow, unless the bands are inverted, so it needn't be nearer the real one than the gap without.", "r²SCAN+rVV10 can choose the wrong magnetic order, or give one to a crystal that really has none."], "caution": "Some of these results are doubtful; see the notes after them.", "values": {"electron_mass_mₑ": 10, "electron_masses_by_direction_mₑ": {"along a": 5.3, "along b": 9.3, "normal to the ab plane": "over 50"}, "electron_density_of_states_mass_mₑ": 7.0, "effective_density_of_conduction_states_at_300_K_per_cm3": 4.7e+20, "distance_to_the_next_conduction_band_of_its_spin_eV": 0.0, "hole_mass_mₑ": 4.2, "hole_masses_by_direction_mₑ": {"along b": 2.6, "at 2° from a": 3.5, "at 2° from the normal to the ab plane": 17}, "hole_density_of_states_mass_mₑ": 6.1, "effective_density_of_valence_states_at_300_K_per_cm3": 3.8e+20, "distance_to_the_next_valence_band_of_its_spin_eV": 0.02}, "structure": {"cell": {"a": 7.706, "b": 13.56, "c": 7.748, "beta": 109.84}, "sites": [["Na", "2a", 0, 0, 0], ["Na", "2d", 0, 0.5, 0.5], ["Na", "4g", 0, 0.3402, 0], ["Pu", "4h", 0, 0.1672, 0.5], ["Te", "4i", 0.2292, 0, 0.7356], ["Te", "8j", 0.2463, 0.1753, 0.2636]], "relaxed_in": "r²SCAN+rVV10", "starting_structure": "a calculated one from the Alexandria database"}, "ground_state": {"method": "r²SCAN+rVV10", "program": "dft", "energy_above_hull_meV_per_atom": 32, "magnetic_order": "antiferromagnetic"}, "notes_on_the_results": {"notes": ["Spin–orbit coupling, which is left out, takes much of r²SCAN+rVV10's gap, so the real masses may be far from these, and even several times lighter.", "Electrons: 5.33 mₑ along a, 9.32 along b and 230 normal to the ab plane, with a harmonic mean of 10.0. Their density-of-states mass, with all bands and valleys, is 7.01 mₑ. At the edge's own wavevector, the next band of its spin lies 0.15 eV higher. Among the states within 0.1 eV of the edge, that vertical distance falls to zero.", "HSE06 leaves no gap, so the real crystal may be a semimetal without these band edges.", "The magnetic cell is twice as large as the crystal's primitive cell. That folds the bands, so the next band can be the same one, brought from another wavevector.", "The remaining notes are on the crystal's structure and ground state.", "The ground state's moments on plutonium are the spins alone, without the orbital moments that spin–orbit coupling brings. The real moments on plutonium, and their order, may be quite different, or they may vanish.", "In r²SCAN+rVV10, a gap as narrow as this crystal's is often half the real one, or less."], "on_the_method": {"known_error": "We have no test on magnets or on bands as narrow as its electrons' and holes', whose masses depend strongly on the functional, and whose real carriers often hop as small polarons."}}, "run_times": {"this_property": ["r²SCAN+rVV10 single point with band energies, 6 runs (24 atoms, 60 k-points, spin-polarised): from 8.5 min (bands at 180 k-points) to 17 min (bands at 259 k-points) on 16 vCPUs (Intel Xeon), summing to 74 min.", "BoltzTraP2, band interpolation and Boltzmann transport (24 atoms, 28 bands, 492 irreducible k-points): 17 s on 4 vCPUs (AMD EPYC).", "Together these used 20 vCPU-hours."]}}